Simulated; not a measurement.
{"formula": "CaB2C2", "space_group": "I4/mcm", "property": "vacancy", "of": {"defect": "C vacancy", "charge": 0}, "method": {"name": "r²SCAN supercell, relaxed in a fixed cell", "program": "dft", "known_error": "In 25 pure metals the vacancy's energy was 0.3 eV from the measured one on average and up to 1.1 eV off, and five vacancies other than O's in compounds with a gap were 0.2 to 1.1 eV too low; no alloy or metallic compound was checked, and of magnetic compounds only two oxides, whose O vacancies were 0.3 and 0.9 eV too high."}, "notes": ["It is in a supercell of 80 atoms that repeats every 10.6 Å.", "In the compound the chemical potential of C is at most its element's, and wherever it is lower, the vacancy costs less by as much.", "This functional tends to spread electrons that may really be localised, with a distortion and a deep level, and no starting structure was made to localise a single one.", "Only the neutral defect was calculated, though in a crystal with a gap a charged one may cost less."], "caution": "Some of these results are doubtful; see the notes after them.", "structure": {"cell": {"a": 5.346, "c": 7.391}, "sites": [["Ca", "4a", 0, 0, 0.25], ["B", "8h", 0.1385, 0.6385, 0], ["C", "8h", 0.3404, 0.8404, 0]], "relaxed_in": "r²SCAN", "starting_structure": "a calculated one from the Materials Project"}, "values": {"formation_energy_with_its_atom_put_in_its_element_eV": 2.67, "the_same_with_no_atom_moved_eV": 3.79, "element_as": "graphite (space group P6_3/mmc)", "change_of_net_moment_muB": 0.0}, "ground_state": {"method": "r²SCAN", "program": "dft", "energy_above_hull_meV_per_atom": 0, "magnetic_order": "none"}, "notes_on_the_results": {"notes": ["Relaxing moves the nearest atoms: 3 B by between 0.01 Å inwards and 0.37 Å outwards.", "The crystal's gap in r²SCAN is 0.67 eV, and the vacancy leaves 2.0 electrons in the conduction band or near it. Electrons or holes crowd the band of so small a cell, and an estimate of that, 0.43 eV, has been taken off the energy. Even so, the vacancy's energy can lie 0.5 eV from a lone one's.", "A learned potential (PET-OMat) gave DFT its first guess, and found no other low minimum by pushing the atoms around this vacancy. From the undistorted crystal, DFT reached the same energy.", "The remaining notes are on the crystal's structure and ground state.", "At its size, the gap in r²SCAN is typically 20 to 40% too narrow, by our tests, and can be under half the real one."]}, "run_times": {"this_property": ["The learned potential PET-OMat, relaxations of a supercell with a vacancy (79 atoms, 1 defect position): 58 s on 16 vCPUs (Intel Xeon).", "r²SCAN relaxation in a fixed cell, 3 runs (16 k-points): from 20 s (80 atoms, 5 steps) to 26 s (79 atoms, 8 steps) on 16 vCPUs (AMD EPYC), summing to 68 s.", "r²SCAN single point, 6 runs (79 atoms): from 14 s (16 k-points) to 44 s (75 k-points) on 16 vCPUs, summing to 3.2 min.", "r²SCAN single point, 2 runs (10 atoms): 6 s (128 k-points) and 9 s (600 k-points) on 4 vCPUs (AMD EPYC).", "Together these used 86 vCPU-minutes.", "Its runs, timed or not, include those on the perfect crystal, but not any shared ones behind its element's energy."]}}